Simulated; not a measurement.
{"series": "Ions by the loss of X from Te(iPr)X, in the gas", "what_changes": "the ligand X", "about": "These values are gathered from the members' own records, and the series may have further members that aren't given here. A pair of members is compared in the methods that have both. The methods disagree on it if two put it in opposite orders, each by more than any stated margin, and it's otherwise too close to tell if one is within that margin. Signs are counted likewise. A percentage is null where the mean size is within the margin. Agreement between methods doesn't show that they're right.", "quantities": [{"quantity": "the threshold at 0 K of dissociative attachment, with the electron on what is lost, in eV", "methods_and_checks": ["A threshold is the least energy that an electron has to bring for the parts at rest, with no barrier or resonance calculated, and a negative one means that the step gives out energy. Single points in PySCF, in a triple-zeta basis with diffuse functions (quadruple zeta for CCSD(T)), on ωB97X-D3(BJ) structures, with a shared spin–orbit shift and, unless the value is vertical, zero-point energy. A member may never have been made. Each ion has the lowest form that any start reached. Other isomers weren't searched for, and may lie lower. Thresholds of attachment aren't checked against measurements."], "members": [{"member": "e⁻ + TeH(iPr) → Te(iPr) + H⁻ (X = H)", "note": "Te(iPr) keeps 1 imaginary mode, of up to 65i cm⁻¹, which pushing the atoms that way didn't remove.", "ωB97M-V": 1.92, "PBE0-D3(BJ)": 2.06, "r²SCAN-D4": 1.99, "B2GP-PLYP-D3(BJ)": 2.11, "CCSD(T)": 1.99}, {"member": "e⁻ + Te(iPr)2 → Te(iPr) + iPr⁻ (X = iPr, isopropyl)", "note": "Te(iPr) keeps 1 imaginary mode, of up to 65i cm⁻¹, which pushing the atoms that way didn't remove.", "ωB97M-V": 2.31, "PBE0-D3(BJ)": 2.39, "r²SCAN-D4": 2.24, "B2GP-PLYP-D3(BJ)": 2.38, "CCSD(T)": 2.32}, {"member": "e⁻ + Te(iPr)F → Te(iPr) + F⁻ (X = F)", "note": "Te(iPr) keeps 1 imaginary mode, of up to 65i cm⁻¹, which pushing the atoms that way didn't remove.", "ωB97M-V": 0.24, "PBE0-D3(BJ)": 0.26, "r²SCAN-D4": 0.28, "B2GP-PLYP-D3(BJ)": 0.17, "CCSD(T)": 0.27}, {"member": "e⁻ + Te(iPr)Cl → Te(iPr) + Cl⁻ (X = Cl)", "note": "Te(iPr) keeps 1 imaginary mode, of up to 65i cm⁻¹, which pushing the atoms that way didn't remove.", "ωB97M-V": -0.91, "PBE0-D3(BJ)": -0.81, "r²SCAN-D4": -0.88, "B2GP-PLYP-D3(BJ)": -0.88, "CCSD(T)": -0.88}], "agreement": {"margin": 0.05, "all methods": {"on_each_member's_sign": {"agree": 4, "disagree": 0}, "on_each_pair's_order": {"agree": 6, "disagree": 0}}, "PBE0-D3(BJ) against ωB97M-V": {"on_each_member's_sign": {"agree": 4, "disagree": 0}, "on_each_pair's_order": {"agree": 6, "disagree": 0}, "mean_difference": 0.085, "mean_absolute_difference_as_percent_of_the_mean_size": 6.3, "mean_absolute_difference_in_changes_between_members_as_percent_of_their_mean_size": 3.4}, "r²SCAN-D4 against ωB97M-V": {"on_each_member's_sign": {"agree": 4, "disagree": 0}, "on_each_pair's_order": {"agree": 6, "disagree": 0}, "mean_difference": 0.0175, "mean_absolute_difference_as_percent_of_the_mean_size": 3.9, "mean_absolute_difference_in_changes_between_members_as_percent_of_their_mean_size": 3.8}, "B2GP-PLYP-D3(BJ) against ωB97M-V": {"on_each_member's_sign": {"agree": 4, "disagree": 0}, "on_each_pair's_order": {"agree": 6, "disagree": 0}, "mean_difference": 0.055, "mean_absolute_difference_as_percent_of_the_mean_size": 6.7, "mean_absolute_difference_in_changes_between_members_as_percent_of_their_mean_size": 7.2}, "CCSD(T) against ωB97M-V": {"on_each_member's_sign": {"agree": 4, "disagree": 0}, "on_each_pair's_order": {"agree": 6, "disagree": 0}, "mean_difference": 0.035, "mean_absolute_difference_as_percent_of_the_mean_size": 2.6, "mean_absolute_difference_in_changes_between_members_as_percent_of_their_mean_size": 1.6}}}, {"quantity": "the threshold at 0 K of dissociative ionisation, in eV", "methods_and_checks": ["A threshold is the least energy that an electron has to bring for the parts at rest, with no barrier or resonance calculated, and a negative one means that the step gives out energy. Single points in PySCF, in a triple-zeta basis with diffuse functions (quadruple zeta for CCSD(T)), on ωB97X-D3(BJ) structures, with a shared spin–orbit shift and, unless the value is vertical, zero-point energy. A member may never have been made. Each ion has the lowest form that any start reached. Other isomers weren't searched for, and may lie lower. The check that follows covers only the members that are marked as within it. On 16 measured thresholds of dissociative ionisation (of halomethanes, three hydrides and three carbonyls), ωB97M-V is off by a mean of 0.25 eV (2.1%), which passes the limit of 3% that was set beforehand, as do its trends."], "members": [{"member": "e⁻ + TeH(iPr) → Te(iPr)⁺ + H + 2 e⁻ (X = H)", "ωB97M-V": 10.79, "PBE0-D3(BJ)": 10.69, "r²SCAN-D4": 10.69, "B2GP-PLYP-D3(BJ)": 10.66, "CCSD(T)": 10.8}, {"member": "e⁻ + Te(iPr)2 → Te(iPr)⁺ + iPr + 2 e⁻ (X = iPr, isopropyl)", "ωB97M-V": 10.13, "PBE0-D3(BJ)": 10.02, "r²SCAN-D4": 9.84, "B2GP-PLYP-D3(BJ)": 10.07, "CCSD(T)": 10.19}, {"member": "e⁻ + Te(iPr)F → Te(iPr)⁺ + F + 2 e⁻ (X = F)", "ωB97M-V": 11.68, "PBE0-D3(BJ)": 11.52, "r²SCAN-D4": 11.6, "B2GP-PLYP-D3(BJ)": 11.56, "CCSD(T)": 11.7}, {"member": "e⁻ + Te(iPr)Cl → Te(iPr)⁺ + Cl + 2 e⁻ (X = Cl)", "ωB97M-V": 10.78, "PBE0-D3(BJ)": 10.75, "r²SCAN-D4": 10.72, "B2GP-PLYP-D3(BJ)": 10.66, "CCSD(T)": 10.73}], "agreement": {"margin": 0.05, "all methods": {"on_each_member's_sign": {"agree": 4, "disagree": 0}, "on_each_pair's_order": {"agree": 5, "disagree": 1}}, "PBE0-D3(BJ) against ωB97M-V": {"on_each_member's_sign": {"agree": 4, "disagree": 0}, "on_each_pair's_order": {"agree": 5, "disagree": 0, "too_close_to_tell": 1}, "mean_difference": -0.1, "mean_absolute_difference_as_percent_of_the_mean_size": 0.9, "mean_absolute_difference_in_changes_between_members_as_percent_of_their_mean_size": 8.6}, "r²SCAN-D4 against ωB97M-V": {"on_each_member's_sign": {"agree": 4, "disagree": 0}, "on_each_pair's_order": {"agree": 5, "disagree": 0, "too_close_to_tell": 1}, "mean_difference": -0.132, "mean_absolute_difference_as_percent_of_the_mean_size": 1.2, "mean_absolute_difference_in_changes_between_members_as_percent_of_their_mean_size": 15.2}, "B2GP-PLYP-D3(BJ) against ωB97M-V": {"on_each_member's_sign": {"agree": 4, "disagree": 0}, "on_each_pair's_order": {"agree": 5, "disagree": 0, "too_close_to_tell": 1}, "mean_difference": -0.107, "mean_absolute_difference_as_percent_of_the_mean_size": 1.0, "mean_absolute_difference_in_changes_between_members_as_percent_of_their_mean_size": 4.5}, "CCSD(T) against ωB97M-V": {"on_each_member's_sign": {"agree": 4, "disagree": 0}, "on_each_pair's_order": {"agree": 5, "disagree": 0, "too_close_to_tell": 1}, "mean_difference": 0.01, "mean_absolute_difference_as_percent_of_the_mean_size": 0.3, "mean_absolute_difference_in_changes_between_members_as_percent_of_their_mean_size": 7.3}}}, {"quantity": "the threshold at 0 K of dissociative attachment, with the electron on what remains, in eV", "methods_and_checks": ["A threshold is the least energy that an electron has to bring for the parts at rest, with no barrier or resonance calculated, and a negative one means that the step gives out energy. Single points in PySCF, in a triple-zeta basis with diffuse functions (quadruple zeta for CCSD(T)), on ωB97X-D3(BJ) structures, with a shared spin–orbit shift and, unless the value is vertical, zero-point energy. A member may never have been made. Each ion has the lowest form that any start reached. Other isomers weren't searched for, and may lie lower. Thresholds of attachment aren't checked against measurements."], "members": [{"member": "e⁻ + TeH(iPr) → Te(iPr)⁻ + H (X = H)", "ωB97M-V": 0.96, "PBE0-D3(BJ)": 0.95, "r²SCAN-D4": 0.95, "B2GP-PLYP-D3(BJ)": 0.92, "CCSD(T)": 0.93}, {"member": "e⁻ + Te(iPr)2 → Te(iPr)⁻ + iPr (X = iPr, isopropyl)", "ωB97M-V": 0.3, "PBE0-D3(BJ)": 0.28, "r²SCAN-D4": 0.1, "B2GP-PLYP-D3(BJ)": 0.33, "CCSD(T)": 0.31}, {"member": "e⁻ + Te(iPr)F → Te(iPr)⁻ + F (X = F)", "ωB97M-V": 1.85, "PBE0-D3(BJ)": 1.78, "r²SCAN-D4": 1.86, "B2GP-PLYP-D3(BJ)": 1.82, "CCSD(T)": 1.83}, {"member": "e⁻ + Te(iPr)Cl → Te(iPr)⁻ + Cl (X = Cl)", "ωB97M-V": 0.95, "PBE0-D3(BJ)": 1.01, "r²SCAN-D4": 0.98, "B2GP-PLYP-D3(BJ)": 0.92, "CCSD(T)": 0.86}], "agreement": {"margin": 0.05, "all methods": {"on_each_member's_sign": {"agree": 4, "disagree": 0}, "on_each_pair's_order": {"agree": 5, "disagree": 1}}, "PBE0-D3(BJ) against ωB97M-V": {"on_each_member's_sign": {"agree": 4, "disagree": 0}, "on_each_pair's_order": {"agree": 5, "disagree": 0, "too_close_to_tell": 1}, "mean_difference": -0.01, "mean_absolute_difference_as_percent_of_the_mean_size": 3.9, "mean_absolute_difference_in_changes_between_members_as_percent_of_their_mean_size": 8.6}, "r²SCAN-D4 against ωB97M-V": {"on_each_member's_sign": {"agree": 4, "disagree": 0}, "on_each_pair's_order": {"agree": 5, "disagree": 0, "too_close_to_tell": 1}, "mean_difference": -0.0425, "mean_absolute_difference_as_percent_of_the_mean_size": 6.2, "mean_absolute_difference_in_changes_between_members_as_percent_of_their_mean_size": 15.2}, "B2GP-PLYP-D3(BJ) against ωB97M-V": {"on_each_member's_sign": {"agree": 4, "disagree": 0}, "on_each_pair's_order": {"agree": 5, "disagree": 0, "too_close_to_tell": 1}, "mean_difference": -0.0175, "mean_absolute_difference_as_percent_of_the_mean_size": 3.2, "mean_absolute_difference_in_changes_between_members_as_percent_of_their_mean_size": 4.5}, "CCSD(T) against ωB97M-V": {"on_each_member's_sign": {"agree": 4, "disagree": 0}, "on_each_pair's_order": {"agree": 5, "disagree": 0, "too_close_to_tell": 1}, "mean_difference": -0.0325, "mean_absolute_difference_as_percent_of_the_mean_size": 3.7, "mean_absolute_difference_in_changes_between_members_as_percent_of_their_mean_size": 6.7}}}]}